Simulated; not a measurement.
{"material": "ScRh on β-Ga₂O₃(001)", "family": "contacts to zinc oxide and gallium oxide", "design": {"semiconductor": "beta-Ga2O3", "face": "(001)", "contact": "ScRh"}, "name": "ScRh on β-Ga₂O₃(001)", "semiconductor": "beta-Ga2O3", "semiconductor_face": "(001)", "contact": "ScRh", "contact_structure": "relaxed from COD 2310892", "contact_space_group": "Pm-3m", "spin": "none, so any magnetic order is left out", "terminating_element": null, "segregated_element": null, "method": "Periodic cells of alternating semiconductor and contact, each with two interfaces and its own orientation of the contact, which takes the strain. The learned potential PET-MAD chose each cell's endings and arrangement. The DFT code then relaxed all but the semiconductor's middle in r²SCAN (PAW, 480 eV). A barrier joins r²SCAN's Fermi level to the bulk's HSE06 band edges through the electrostatic potential in that middle. It and the interface energy are means of the cell's two interfaces. The interface energy is against the bulk semiconductor and the strained contact, whose strain energy is the learned potential's, at the chemical potentials given, which are in the middle of any range that is left free, and against the pure element for any added atoms. That with no reservoir has each cell at the potentials that favour it least, of those that the two crystals allow. A relaxation has settled once its forces are under 0.12 eV/Å and the next step promises under 0.03 eV, or once they are under 0.35 eV/Å and two steps have gained under 0.03 eV.", "check_against_measurements": {"summary": "This method failed its comparison with measurements on such contacts. Against published electron barriers of 28 contacts on ZnO and β-Ga₂O₃, it was 0.57 eV off (root mean square), and 0.28 eV too low on average. The difference between two contacts was 0.75 eV off, which is worse than the 0.25 eV of predicting none, as it makes barriers vary with the metal far more than measured ones do. Compounds and interface energies are unchecked. That comparison came before the search was made to favour stoichiometric faces, and a rerun of most of its cases was still worse than predicting none. The calculated gaps of ZnO and β-Ga₂O₃ are only 2.50 and 4.19 eV, against a measured 3.35 (as quoted in Allen's thesis, University of Canterbury, 2008) and 4.88 (as quoted by Mock et al., Physical Review B 96, 245205, 2017), so hole barriers are probably too low. So these values are this method's, and aren't known to be a real contact's.", "properties": {}}, "notes": ["every interface is clean and at 0 K; the search lets the outer 3 to 4 Å of each crystal mix, which for a reactive metal can take up most or all of the contact, as that may be only 11 Å thick", "the search is short and can miss the lowest arrangement, and the barriers have no image lowering or band bending", "the k-mesh is shifted to leave out the zone's centre, so states at a band's very edge aren't sampled; a negative barrier means that the Fermi level lies in the band, and its size is rough", "in choosing the cells, any more or less O than a stoichiometric face has was priced at whichever end of the semiconductor's range of chemical potentials favours it least"], "caution": "Some of these results are doubtful; see the notes after them.", "electron_barrier_eV": -0.15, "hole_barrier_eV": 4.34, "hse06_band_gap_eV": 4.19, "interface_energy_J_per_m2": -2.33, "interface_energy_with_no_reservoir_J_per_m2": -0.27, "values_are": "means over the cells", "cells_without_a_result": 0, "barrier_standard_error_eV": 0.27, "barrier_standard_error_is": "from the 0.27 eV by which such a contact's cells usually scatter", "chemical_potentials_against_the_elements_eV": {"Ga": -2.61, "O": -1.74, "Sc": -1.09, "Rh": -1.09}, "cells": [{"contact_face": "(100)", "contact_strains_percent": [-4.5, -5.3], "area_angstrom2": 74.5, "formula": "Ga64O102Rh32Sc40", "electron_barrier_eV": -0.15, "hole_barrier_eV": 4.34, "interface_energy_J_per_m2": -2.33, "k_mesh": [4, 2, 1], "largest_force_eV_per_angstrom": 0.05, "relaxation_settled": true, "thickest_mixed_layer_angstrom": 2.4, "contact_atoms": 72, "contact_atoms_over_3.6_angstrom_from_the_semiconductors": 40, "structure_from_the_learned_potential": {"lattice_angstrom": [[-6.077, 0.0, 0.0], [0.0, -12.256, 0.0], [-3.038, 2.707, 38.861]], "species": ["Rh", "Rh", "Rh", "Rh", "Rh", "Rh", "Rh", "Rh", "Ga", "Ga", "O", "Sc", "Sc", "Sc", "Sc", "Sc", "Sc", "O", "O", "O", "O", "O", "O", "Sc", "Sc", "Ga", "Ga", "O", "O", "Ga", "Ga", "Ga", "Ga", "O", "O", "O", "O", "O", "O", "O", "O", "Ga", "Ga", "Ga", "Ga", "O", "O", "O", "O", "Ga", "Ga", "Ga", "Ga", "O", "O", "O", "O", "O", "O", "O", "O", "Ga", "Ga", "Ga", "Ga", "O", "O", "O", "O", "Ga", "Ga", "Ga", "Ga", "O", "O", "O", "O", "O", "O", "O", "O", "Ga", "Ga", "Ga", "Ga", "O", "O", "O", "O", "Ga", "Ga", "Ga", "Ga", "O", "O", "O", "O", "O", "O", "O", "O", "Ga", "Ga", "Ga", "Ga", "O", "O", "O", "O", "Ga", "Ga", "Ga", "Ga", "O", "O", "O", "O", "O", "O", "O", "O", "Ga", "Ga", "Ga", "Ga", "O", "O", "O", "O", "Ga", "Ga", "Ga", "Ga", "O", "O", "O", "O", "O", "O", "O", "O", "Ga", "Ga", "Ga", "Ga", "O", "O", "O", "O", "Ga", "Ga", "Ga", "Ga", "O", "O", "O", "O", "O", "O", "O", "O", "Ga", "Ga", "Ga", "Ga", "Ga", "O", "Ga", "O", "Ga", "Ga", "O", "O", "O", "O", "O", "O", "O", "O", "O", "O", "Sc", "Sc", "Sc", "Sc", "O", "Sc", "Sc", "Sc", "Sc", "Rh", "Rh", "Rh", "Rh", "Rh", "Rh", "Rh", "Rh", "Sc", "Sc", "Sc", "Sc", "Sc", "Sc", "Sc", "Sc", "Rh", "Rh", "Rh", "Rh", "Rh", "Rh", "Rh", "Rh", "Sc", "Sc", "Sc", "Sc", "Sc", "Sc", "Sc", "Sc", "Rh", "Rh", "Rh", "Rh", "Rh", "Rh", "Rh", "Rh", "Sc", "Sc", "Sc", "Sc", "Sc", "Sc", "Sc", "Sc"], "cartesian_positions_angstrom": [[-4.549, -6.129, -14.511], [-4.552, -3.189, -14.259], [-4.552, -0.084, -14.112], [-1.513, -0.102, -14.09], [-1.513, -3.215, -14.157], [-1.514, -6.113, -14.138], [-4.551, -9.362, -13.622], [-1.513, -9.336, -13.628], [-3.066, -1.715, -12.845], [-6.037, -1.716, -12.845], [-4.553, -5.878, -12.518], [-3.063, -7.404, -12.435], [-6.038, -7.403, -12.436], [-6.067, -11.116, -12.116], [-3.03, -11.116, -12.115], [-3.049, -4.46, -12.042], [-6.054, -4.46, -12.043], [-1.508, -12.026, -10.679], [-4.546, -12.04, -10.659], [-2.962, -6.16, -10.697], [-0.071, -6.161, -10.698], [-1.514, -3.949, -10.634], [-4.553, -3.971, -10.542], [-1.502, -1.954, -10.455], [-4.54, -1.978, -10.365], [-4.55, -8.829, -10.415], [-1.512, -8.814, -10.408], [-3.032, -9.951, -10.014], [-6.069, -9.95, -10.014], [-4.556, -5.766, -9.586], [-1.517, -5.748, -9.524], [-3.032, -11.696, -9.3], [-6.071, -11.696, -9.301], [-3.006, -1.421, -8.999], [-0.005, -1.421, -8.999], [-4.556, -7.622, -8.859], [-1.516, -7.642, -8.827], [-3.041, -5.486, -8.2], [-6.069, -5.486, -8.201], [-1.514, -11.66, -8.026], [-4.552, -11.672, -8.017], [-3.034, -7.435, -7.479], [-0.0, -7.435, -7.479], [-1.523, -1.317, -7.376], [-4.562, -1.301, -7.328], [-1.518, -3.212, -7.306], [-4.556, -3.196, -7.305], [-3.038, -9.357, -7.187], [-6.071, -9.357, -7.187], [-3.04, -4.188, -6.86], [-6.073, -4.188, -6.86], [-1.516, -10.25, -6.744], [-4.555, -10.252, -6.74], [-4.555, -7.087, -6.3], [-3.031, -0.975, -6.287], [-1.518, -7.077, -6.292], [-0.013, -0.974, -6.286], [-4.558, -10.81, -5.029], [-3.04, -4.593, -5.085], [-1.519, -10.802, -5.03], [0.001, -4.593, -5.085], [-4.557, -7.505, -4.484], [-3.038, -1.377, -4.484], [-1.519, -7.505, -4.484], [0.0, -1.377, -4.484], [-4.557, -2.371, -4.196], [-3.038, -8.498, -4.196], [-1.519, -2.371, -4.196], [0.0, -8.498, -4.196], [-4.557, -4.28, -3.866], [-3.038, -10.408, -3.866], [-1.519, -4.28, -3.866], [0.0, -10.408, -3.866], [-4.557, -6.171, -3.178], [-3.038, -0.043, -3.178], [-1.519, -6.171, -3.178], [0.0, -0.043, -3.178], [-4.557, -10.242, -2.462], [-3.038, -4.115, -2.462], [-1.519, -10.242, -2.462], [0.0, -4.115, -2.462], [-4.557, -12.133, -1.775], [-3.038, -6.005, -1.775], [-1.519, -12.133, -1.775], [0.0, -6.005, -1.775], [-4.557, -1.787, -1.445], [-3.038, -7.915, -1.445], [-1.519, -1.787, -1.445], [0.0, -7.915, -1.445], [-4.557, -8.908, -1.156], [-3.038, -2.78, -1.156], [-1.519, -8.908, -1.156], [0.0, -2.78, -1.156], [-4.557, -5.652, -0.616], [-3.038, -11.78, -0.616], [-1.519, -5.652, -0.616], [0.0, -11.78, -0.616], [-4.557, -9.376, 0.616], [-3.038, -3.248, 0.616], [-1.519, -9.376, 0.616], [0.0, -3.248, 0.616], [-4.557, -6.119, 1.156], [-3.038, -12.247, 1.156], [-1.519, -6.119, 1.156], [0.0, -12.247, 1.156], [-4.557, -0.985, 1.445], [-3.038, -7.113, 1.445], [-1.519, -0.985, 1.445], [0.0, -7.113, 1.445], [-4.557, -2.894, 1.775], [-3.038, -9.022, 1.775], [-1.519, -2.894, 1.775], [0.0, -9.022, 1.775], [-4.557, -4.785, 2.462], [-3.038, -10.913, 2.462], [-1.519, -4.785, 2.462], [0.0, -10.913, 2.462], [-4.557, -8.857, 3.178], [-3.038, -2.729, 3.178], [-1.519, -8.857, 3.178], [0.0, -2.729, 3.178], [-4.557, -10.747, 3.866], [-3.038, -4.619, 3.866], [-1.519, -10.747, 3.866], [0.0, -4.619, 3.866], [-4.557, -0.401, 4.196], [-3.038, -6.529, 4.196], [-1.519, -0.401, 4.196], [0.0, -6.529, 4.196], [-4.557, -7.522, 4.484], [-3.038, -1.394, 4.484], [-1.519, -7.522, 4.484], [0.0, -1.394, 4.484], [-4.557, -4.264, 5.064], [-3.038, -10.386, 5.059], [-1.519, -4.259, 5.061], [0.0, -10.386, 5.059], [-4.558, -7.96, 6.278], [-3.038, -1.871, 6.277], [-1.519, -7.959, 6.28], [-0.001, -1.871, 6.278], [-1.517, -4.716, 6.812], [-4.556, -4.721, 6.818], [-3.036, -10.825, 6.816], [0.001, -10.825, 6.816], [-1.518, -11.826, 7.203], [-3.034, -5.68, 7.241], [-0.002, -5.68, 7.241], [-4.556, -11.823, 7.215], [-4.558, -1.507, 7.393], [-1.52, -1.506, 7.394], [-3.038, -7.612, 7.396], [-6.077, -7.612, 7.396], [-3.038, -9.49, 8.15], [0.0, -9.49, 8.15], [-4.557, -3.412, 8.185], [-1.518, -3.416, 8.188], [-4.556, -7.39, 8.805], [-6.076, -1.326, 8.814], [-3.037, -1.326, 8.814], [-1.518, -7.405, 8.828], [-4.556, -9.256, 9.537], [-3.039, -3.202, 9.565], [-6.075, -3.202, 9.566], [-1.517, -9.253, 9.592], [-0.001, -12.185, 9.988], [-1.52, -11.16, 9.977], [-3.04, -12.185, 9.988], [-4.559, -11.158, 10.012], [-1.515, -6.154, 10.144], [-4.554, -6.193, 10.17], [-6.064, -5.104, 10.24], [-3.044, -5.104, 10.24], [-6.036, -8.836, 10.701], [-3.074, -8.839, 10.703], [-4.557, -2.877, 10.742], [-1.519, -2.892, 10.747], [-0.008, -0.587, 11.744], [-3.036, -0.587, 11.744], [-1.514, -6.605, 11.999], [-4.552, -6.632, 12.027], [-4.56, -1.832, 12.468], [-1.523, -1.846, 12.478], [-3.002, -8.199, 12.645], [-0.016, -8.198, 12.646], [-1.511, -9.76, 12.726], [-3.024, -5.057, 12.845], [-6.066, -5.058, 12.846], [-0.034, -11.256, 13.158], [-2.988, -11.253, 13.155], [-4.546, -9.576, 14.525], [-1.503, -3.52, 14.472], [-4.54, -3.516, 14.464], [-4.542, -6.564, 14.574], [-1.503, -6.565, 14.596], [-4.544, -0.404, 14.788], [-1.506, -0.389, 14.807], [-1.507, -9.592, 14.866], [-3.04, -8.053, 16.33], [-3.027, -5.033, 16.248], [-3.025, -2.008, 16.276], [-3.04, -11.125, 16.425], [-6.047, -8.054, 16.33], [-6.06, -5.033, 16.249], [-6.057, -2.008, 16.276], [-6.047, -11.127, 16.427], [-4.546, -9.576, 18.065], [-4.547, -6.544, 18.013], [-4.545, -3.518, 17.975], [-4.545, -0.452, 18.03], [-1.508, -9.575, 18.021], [-1.508, -6.548, 17.999], [-1.507, -3.518, 17.982], [-1.507, -0.449, 18.015], [-3.022, -8.071, 19.739], [-3.022, -5.04, 19.683], [-3.022, -1.985, 19.65], [-3.021, -11.124, 19.704], [-6.069, -8.071, 19.739], [-6.068, -5.04, 19.683], [-6.067, -1.985, 19.65], [-6.069, -11.124, 19.704], [-4.548, -9.576, 21.423], [-4.548, -6.564, 21.39], [-4.548, -3.542, 21.341], [-4.547, -0.407, 21.289], [-1.51, -9.578, 21.424], [-1.51, -6.563, 21.406], [-1.51, -3.538, 21.361], [-1.509, -0.414, 21.306], [-3.034, -8.015, 23.237], [-3.045, -5.088, 23.128], [-3.056, -1.954, 22.933], [-3.032, -11.145, 23.026], [-6.064, -8.015, 23.237], [-6.047, -5.089, 23.127], [-6.04, -1.954, 22.932], [-6.065, -11.145, 23.026]]}, "structure_relaxed_in_r2scan": {"lattice_angstrom": [[-6.077, 0.0, 0.0], [0.0, -12.256, 0.0], [-3.032, 2.777, 38.837]], "species": ["Rh", "Rh", "Rh", "Rh", "Rh", "Rh", "Rh", "Rh", "Ga", "Ga", "O", "Sc", "Sc", "Sc", "Sc", "Sc", "Sc", "O", "O", "O", "O", "O", "O", "Sc", "Sc", "Ga", "Ga", "O", "O", "Ga", "Ga", "Ga", "Ga", "O", "O", "O", "O", "O", "O", "O", "O", "Ga", "Ga", "Ga", "Ga", "O", "O", "O", "O", "Ga", "Ga", "Ga", "Ga", "O", "O", "O", "O", "O", "O", "O", "O", "Ga", "Ga", "Ga", "Ga", "O", "O", "O", "O", "Ga", "Ga", "Ga", "Ga", "O", "O", "O", "O", "O", "O", "O", "O", "Ga", "Ga", "Ga", "Ga", "O", "O", "O", "O", "Ga", "Ga", "Ga", "Ga", "O", "O", "O", "O", "O", "O", "O", "O", "Ga", "Ga", "Ga", "Ga", "O", "O", "O", "O", "Ga", "Ga", "Ga", "Ga", "O", "O", "O", "O", "O", "O", "O", "O", "Ga", "Ga", "Ga", "Ga", "O", "O", "O", "O", "Ga", "Ga", "Ga", "Ga", "O", "O", "O", "O", "O", "O", "O", "O", "Ga", "Ga", "Ga", "Ga", "O", "O", "O", "O", "Ga", "Ga", "Ga", "Ga", "O", "O", "O", "O", "O", "O", "O", "O", "Ga", "Ga", "Ga", "Ga", "Ga", "O", "Ga", "O", "Ga", "Ga", "O", "O", "O", "O", "O", "O", "O", "O", "O", "O", "Sc", "Sc", "Sc", "Sc", "O", "Sc", "Sc", "Sc", "Sc", "Rh", "Rh", "Rh", "Rh", "Rh", "Rh", "Rh", "Rh", "Sc", "Sc", "Sc", "Sc", "Sc", "Sc", "Sc", "Sc", "Rh", "Rh", "Rh", "Rh", "Rh", "Rh", "Rh", "Rh", "Sc", "Sc", "Sc", "Sc", "Sc", "Sc", "Sc", "Sc", "Rh", "Rh", "Rh", "Rh", "Rh", "Rh", "Rh", "Rh", "Sc", "Sc", "Sc", "Sc", "Sc", "Sc", "Sc", "Sc"], "cartesian_positions_angstrom": [[-4.553, -6.195, -14.48], [-4.553, -3.272, -14.241], [-4.553, -0.174, -14.1], [-1.515, -0.186, -14.079], [-1.515, -3.274, -14.161], [-1.515, -6.203, -14.111], [-4.553, -9.44, -13.786], [-1.515, -9.437, -13.77], [-3.057, -1.799, -12.862], [-6.049, -1.799, -12.862], [-4.553, -5.964, -12.494], [-3.066, -7.486, -12.43], [-6.041, -7.486, -12.43], [-6.069, -11.196, -12.196], [-3.037, -11.196, -12.196], [-3.051, -4.518, -12.035], [-6.056, -4.517, -12.035], [-1.515, -12.044, -10.659], [-4.553, -12.05, -10.647], [-2.972, -6.199, -10.664], [-0.058, -6.199, -10.663], [-1.515, -3.998, -10.593], [-4.553, -4.002, -10.513], [-1.515, -1.983, -10.527], [-4.553, -2.001, -10.459], [-4.553, -8.798, -10.358], [-1.515, -8.784, -10.359], [-3.034, -9.943, -9.994], [-6.073, -9.943, -9.993], [-4.554, -5.77, -9.59], [-1.516, -5.739, -9.53], [-3.034, -11.699, -9.337], [-6.074, -11.699, -9.337], [-3.028, -1.396, -8.92], [-0.001, -1.396, -8.92], [-4.556, -7.601, -8.76], [-1.516, -7.625, -8.742], [-3.035, -5.47, -8.166], [-6.075, -5.47, -8.166], [-1.516, -11.623, -8.017], [-4.555, -11.628, -8.012], [-3.035, -7.394, -7.46], [0.001, -7.394, -7.458], [-1.519, -1.285, -7.409], [-4.557, -1.277, -7.389], [-1.518, -3.187, -7.229], [-4.556, -3.181, -7.228], [-3.039, -9.312, -7.08], [-6.072, -9.312, -7.08], [-3.038, -4.17, -6.853], [-6.074, -4.17, -6.854], [-1.517, -10.245, -6.754], [-4.555, -10.25, -6.749], [-4.556, -7.025, -6.249], [-3.035, -0.956, -6.266], [-1.518, -7.021, -6.245], [-0.003, -0.957, -6.266], [-4.557, -10.787, -5.004], [-3.039, -4.578, -5.053], [-1.519, -10.782, -5.007], [0.001, -4.578, -5.053], [-4.557, -7.505, -4.484], [-3.038, -1.377, -4.484], [-1.519, -7.505, -4.484], [0.0, -1.377, -4.484], [-4.557, -2.371, -4.196], [-3.038, -8.498, -4.196], [-1.519, -2.371, -4.196], [0.0, -8.498, -4.196], [-4.557, -4.28, -3.866], [-3.038, -10.408, -3.866], [-1.519, -4.28, -3.866], [0.0, -10.408, -3.866], [-4.557, -6.171, -3.178], [-3.038, -0.043, -3.178], [-1.519, -6.171, -3.178], [0.0, -0.043, -3.178], [-4.557, -10.242, -2.462], [-3.038, -4.115, -2.462], [-1.519, -10.242, -2.462], [0.0, -4.115, -2.462], [-4.557, -12.133, -1.775], [-3.038, -6.005, -1.775], [-1.519, -12.133, -1.775], [0.0, -6.005, -1.775], [-4.557, -1.787, -1.445], [-3.038, -7.915, -1.445], [-1.519, -1.787, -1.445], [0.0, -7.915, -1.445], [-4.557, -8.908, -1.156], [-3.038, -2.78, -1.156], [-1.519, -8.908, -1.156], [0.0, -2.78, -1.156], [-4.557, -5.652, -0.616], [-3.038, -11.78, -0.616], [-1.519, -5.652, -0.616], [0.0, -11.78, -0.616], [-4.557, -9.376, 0.616], [-3.038, -3.248, 0.616], [-1.519, -9.376, 0.616], [0.0, -3.248, 0.616], [-4.557, -6.119, 1.156], [-3.038, -12.247, 1.156], [-1.519, -6.119, 1.156], [0.0, -12.247, 1.156], [-4.557, -0.985, 1.445], [-3.038, -7.113, 1.445], [-1.519, -0.985, 1.445], [0.0, -7.113, 1.445], [-4.557, -2.894, 1.775], [-3.038, -9.022, 1.775], [-1.519, -2.894, 1.775], [0.0, -9.022, 1.775], [-4.557, -4.785, 2.462], [-3.038, -10.913, 2.462], [-1.519, -4.785, 2.462], [0.0, -10.913, 2.462], [-4.557, -8.857, 3.178], [-3.038, -2.729, 3.178], [-1.519, -8.857, 3.178], [0.0, -2.729, 3.178], [-4.557, -10.747, 3.866], [-3.038, -4.619, 3.866], [-1.519, -10.747, 3.866], [0.0, -4.619, 3.866], [-4.557, -0.401, 4.196], [-3.038, -6.529, 4.196], [-1.519, -0.401, 4.196], [0.0, -6.529, 4.196], [-4.557, -7.522, 4.484], [-3.038, -1.394, 4.484], [-1.519, -7.522, 4.484], [0.0, -1.394, 4.484], [-4.557, -4.274, 5.032], [-3.038, -10.397, 5.03], [-1.519, -4.271, 5.029], [0.0, -10.397, 5.03], [-4.557, -7.972, 6.255], [-3.038, -1.872, 6.25], [-1.519, -7.973, 6.256], [0.0, -1.872, 6.25], [-1.518, -4.709, 6.813], [-4.557, -4.715, 6.817], [-3.038, -10.822, 6.82], [0.0, -10.822, 6.82], [-1.518, -11.832, 7.118], [-3.035, -5.695, 7.146], [-0.002, -5.695, 7.147], [-4.557, -11.832, 7.126], [-4.557, -1.51, 7.401], [-1.519, -1.509, 7.402], [-3.037, -7.626, 7.416], [-6.076, -7.626, 7.416], [-3.042, -9.494, 8.127], [0.005, -9.494, 8.127], [-4.557, -3.394, 8.137], [-1.518, -3.395, 8.139], [-4.556, -7.392, 8.782], [-6.078, -1.307, 8.774], [-3.036, -1.306, 8.774], [-1.518, -7.407, 8.796], [-4.555, -9.264, 9.576], [-3.04, -3.186, 9.579], [-6.073, -3.186, 9.579], [-1.517, -9.258, 9.636], [-0.001, -12.209, 10.016], [-1.519, -11.185, 9.935], [-3.037, -12.209, 10.016], [-4.557, -11.187, 9.963], [-1.516, -6.132, 10.126], [-4.554, -6.161, 10.15], [-6.065, -5.084, 10.114], [-3.044, -5.084, 10.114], [-6.044, -8.858, 10.691], [-3.066, -8.859, 10.692], [-4.557, -2.809, 10.692], [-1.518, -2.828, 10.696], [-0.01, -0.608, 11.753], [-3.032, -0.607, 11.753], [-1.514, -6.612, 11.92], [-4.552, -6.647, 11.948], [-4.561, -1.841, 12.509], [-1.523, -1.867, 12.511], [-3.003, -8.197, 12.685], [-0.023, -8.197, 12.685], [-1.513, -9.744, 12.726], [-3.023, -5.147, 12.972], [-6.069, -5.147, 12.972], [-0.036, -11.272, 13.172], [-2.99, -11.272, 13.172], [-4.549, -9.572, 14.564], [-1.505, -3.555, 14.498], [-4.542, -3.55, 14.489], [-4.546, -6.605, 14.624], [-1.508, -6.612, 14.654], [-4.547, -0.4, 14.768], [-1.509, -0.397, 14.782], [-1.51, -9.58, 14.866], [-3.043, -8.065, 16.355], [-3.03, -5.039, 16.292], [-3.031, -2.014, 16.262], [-3.042, -11.148, 16.421], [-6.052, -8.065, 16.354], [-6.06, -5.039, 16.292], [-6.059, -2.014, 16.262], [-6.053, -11.147, 16.421], [-4.547, -9.588, 18.059], [-4.546, -6.55, 18.039], [-4.546, -3.523, 17.975], [-4.546, -0.463, 18.025], [-1.509, -9.588, 18.035], [-1.508, -6.553, 18.023], [-1.507, -3.522, 17.984], [-1.508, -0.46, 18.013], [-3.024, -8.079, 19.745], [-3.025, -5.042, 19.696], [-3.026, -1.986, 19.643], [-3.025, -11.142, 19.696], [-6.069, -8.079, 19.745], [-6.067, -5.042, 19.696], [-6.066, -1.986, 19.643], [-6.068, -11.142, 19.696], [-4.546, -9.593, 21.408], [-4.546, -6.566, 21.392], [-4.546, -3.543, 21.332], [-4.546, -0.425, 21.301], [-1.508, -9.594, 21.41], [-1.508, -6.564, 21.404], [-1.508, -3.54, 21.342], [-1.508, -0.434, 21.317], [-3.032, -8.038, 23.181], [-3.044, -5.085, 23.118], [-3.056, -1.979, 22.933], [-3.03, -11.156, 23.001], [-6.06, -8.038, 23.181], [-6.049, -5.085, 23.118], [-6.037, -1.979, 22.933], [-6.062, -11.156, 23.001]]}}], "notes_on_the_results": {"notes": ["in cell 1 one or more of the contact's atoms have at least four O neighbours, as in their oxide, which the mixed layer's thickness can miss; the barrier is that of this reacted interface", "in cell 1 the two interfaces together hold much more O than the semiconductor's formula gives, as the search could add and remove atoms; a real contact with less O to draw on could have another barrier", "at electron barriers under 0.31 eV the Fermi level is inside r²SCAN's own conduction band, whose electrons may hold the barrier up", "in its cell the two crystals have mixed, so the interface isn't abrupt: the barrier there is that of the mixed layer found, and not of the contact's own crystal and face, and the interface energy includes the heat of that reaction, as far as this thin cell and short search let it go", "the search could add or remove atoms at the chemical potentials given, as if from a reservoir, and the interface energy includes what that gained; had the two crystals been their only source, with pure elements left over, the same cells would give −0.27 J/m², or less if those elements reacted in turn", "the valence edge is the highest level on the k-mesh, without spin–orbit coupling, so the gap and the hole barrier may be a little over this method's converged values"]}, "run_times": ["structure search with the learned potential PET-MAD, 2 runs (170 to 238 atoms): 674 to 746 s each on 16 vCPUs (AMD EPYC, Intel Xeon).", "r²SCAN relaxation (238 atoms): 414 s on 16 vCPUs (AMD EPYC).", "r²SCAN single point (238 atoms): 851 s on 16 vCPUs (AMD EPYC)."]}